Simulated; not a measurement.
{"subject": "A step of wet etching: the Si–Si bond of SiH(SiH₃)₂–SiH₃, attacked in water by HF, with 4 further water molecules", "context": "The cluster is a free molecule that stands for one site of silicon, with no lattice to hold it. The etchant is met in dilute HF. Clusters and etchants are crossed systematically, so this needn't be a workable etch, and one step's rate isn't a film's etch rate.", "cluster_smiles": "[SiH3][SiH:1]([SiH3])[SiH3:2]", "etchant_smiles": "[FH:3]", "numbered_atoms": "1 is the centre, 2 leaves it, and 3 or an atom like it attacks. Protons on N, O, S and halogens are free to move, so the names are of the starting forms.", "total_charge": 0, "method": {"search": "A learned potential (OrbMol-v2), with a correction for the solvent that we fitted to DFT, searched at random for the complexes, intermediates and saddles, with protons passing directly or by way of the other molecules. It kept only paths on which the named etchant breaks the named bond, though a water may bind the centre too, and which leave the cluster's other bonds whole. So an attack by another of the molecules, on another bond or on a capping group may be faster. Most of that search ran on a quicker network that we taught to copy the potential, which then refined the lowest. All structures are closed shells, so no path by way of radicals, or of the solid's own electrons and holes, was searched.", "structures_and_vibrations": "B3LYP-D4 in PySCF, in a C-PCM continuum of water with SMD's radii (but at least 2 Å for metals), then converged the lowest candidates, followed each saddle downhill to both its ends by relaxations in short steps, and gave the vibrations, by differences of its forces. Its basis is def2-SVP on H to F, and def2-TZVP on heavier atoms without the main groups' f functions, with diffuse functions on N, chalcogens and halogens. Every structure, vibration and energy here is from DFT or beyond. ", "energies": "Final energies are single points by PySCF, in the def2-TZVPD basis with density fitting, in SMD's continuum of water at 25 °C, with SMD18's radii for Br and I and at least 2 Å for each metal. Elements past Kr have def2's scalar-relativistic core potentials, and there is no other relativity, no spin–orbit coupling and no counterpoise correction. The second continuum is C-PCM, with 1.2 times the van der Waals radii (1.32 Å for H, and at least 2.4 Å for metals) and no surface tensions. The values in a vacuum are on the same structures. There most ions with two or more negative charges don't bind their last electrons, which only the basis holds in. CCSD(T) is a composite estimate of its basis limit in a vacuum, with ωB97M-V's solvation energy added: Hartree–Fock in quadruple zeta, MP2's correlation extrapolated from triple and quadruple zeta (both by PySCF), and Psi4's DLPNO-CCSD(T) less its local MP2 in triple zeta, with its normal cut-offs, but for a tight one on pairs and looser ones on triples. The bases are jun-cc-pV(n+d)Z for H, B to F and Al to Cl, cc-pwCVnZ for the d block, and aug-cc-pwCVnZ less its highest diffuse shell for the heavier p block, with core potentials from Cu on. The d block's outer cores and the heavier p block's d shells are correlated, and other cores are frozen. On 14 small reactions of ours, the local approximation was 0.014 eV (0.6% of their mean size) from canonical CCSD(T) on average, and at most 0.04 eV (3%), and bound every complex a little too weakly.", "charges_and_bond_orders": "Charges, Wiberg's bond orders (both in intrinsic atomic orbitals) and frontier levels are ωB97M-V's in SMD. Atoms are numbered by their lines in that point's own structure, and angles are in degrees.", "free_energies": "A free energy adds to each method's energy the zero-point and thermal terms of a rigid rotor and harmonic oscillator, with Grimme's free-rotor entropy for soft modes, at 1 mol/L. Each state is the lowest arrangement that was found for it, with no symmetry number or entropy of conformers, so values are for one bond. Changes of conformer and of hydrogen bonds, the moves of protons away from an intermediate's centre or within the reactants' and products' complexes, and a metal's uptake of water are all taken to be fast.", "barriers_and_rates": "The barrier is the largest rise in free energy along the path, from the separate reactants, their complex, or any intermediate that is reached before that rise's top. B3LYP-D4, with estimated thermal terms, judges which minima off the path are so reached. But where such a minimum seemed deep enough to raise the barrier, and its way in lay within about 30 kJ/mol of that top, ωB97M-V at 25 °C settles it for all methods. Every method's barrier is along the path that is lowest by ωB97M-V, which needn't be its own lowest. Rates are Eyring's, with no tunnelling or recrossing. The continuum is that of pure water at 25 °C at every temperature, which is a rough stand-in for a hot or concentrated bath, and its own entropy is counted in the energy. Bringing molecules together costs a gas's entropy here, so a barrier from the separate reactants probably grows too fast with temperature, by roughly 15 kJ/mol in 100 K, and these rates give no reliable activation energy."}, "known_errors": "These calculations missed their check against measurements, in every method. On 31 measured rates of molecules in water, ωB97M-V's barriers are 13 kJ/mol (17%) off on average, which is over a hundredfold in rate. It orders 49 of 53 clearly different pairs of molecules' rates rightly, but its differences are about as far off as the measured ones are large. Against 19 etch rates of Si, Ge and their compounds, each taken as one site's barrier, it's 27 kJ/mol (30%) off, and orders only 16 of 21 clear pairs rightly, so it doesn't predict selectivities. Its 22 activation energies are 30 kJ/mol (51%) too low on average. No molecule tested an oxidation, fluoride's attack on Si, or any bond of Si or Ge but Si–O, and nothing tested HfO₂, ZrO₂, a low-k film or any III–V compound but AlN. For Si–Si and Si–H bonds, ωB97M-V's barriers are 4 kJ/mol (5%) off on average against five etch rates of silicon, in baths with no oxidant. In our own tests, three new searches in place of the one, with an earlier and less thorough way of following them up, moved 102 barriers by 4 kJ/mol (6%) on average, 13 of them by over 10, and by at most 26. Converging and vibrating the structures again in a triple-zeta basis on every atom moved 21 smaller cases' barriers by 1.2 kJ/mol (1.4%) on average, and by at most 4. The forces leave out the grid's response. Adding it, on a finer grid, moved 34 structures' free energies by 0.3 kJ/mol on average (0.4% of a typical barrier), and by at most 3.", "separate_reactants": {"about": "The zero of every level is the cluster alone at 1 mol/L, and the etchant together with its waters at 1 mol/L, each in the continuum.", "cluster": {"centre": "Si2", "centre's_charge": -0.0, "centre's_neighbours": [{"atoms": "Si2–Si4", "group": "SiH₃, which leaves", "length_ang": 2.346, "bond_order": 1.0, "charge": 0.41}, {"atoms": "Si2–Si1", "group": "SiH₃", "length_ang": 2.346, "bond_order": 1.0, "charge": 0.41, "angle_from_the_leaving_atom": 110}, {"atoms": "Si2–Si3", "group": "SiH₃", "length_ang": 2.346, "bond_order": 1.0, "charge": 0.41, "angle_from_the_leaving_atom": 110}, {"atoms": "Si2–H8", "group": "H", "length_ang": 1.491, "bond_order": 0.96, "charge": -0.09, "angle_from_the_leaving_atom": 109}], "highest_filled_eV": -9.767, "lowest_empty_eV": 1.078}, "etchant_with_its_waters": {"molecules": "HF + 4 H₂O", "highest_filled_eV": -11.544, "imaginary_modes_counted_as_real_per_cm": ["13i"]}}, "mechanism": "associative: the centre takes a new group, and the bond breaks afterwards", "lowest_path_found": [{"point": "the reactants' complex", "molecules": "Si₄H₁₀ + HF + 4 H₂O", "free_energy_at_25_C_kJ_per_mol": {"ωB97M-V": 30.6, "PBE0-D3(BJ)": 30.5, "r²SCAN-D4": 30.3, "LC-ωPBE-D3(BJ)": 29.6, "CCSD(T)": 33.9, "ωB97M-V in C-PCM": 36.7}, "energy_without_thermal_terms_by_ωB97M-V_kJ_per_mol": -21.9, "centre": "Si2", "centre's_charge": -0.01, "centre's_neighbours": [{"atoms": "Si2–Si4", "group": "SiH₃, which leaves", "length_ang": 2.346, "bond_order": 1.0, "charge": 0.41}, {"atoms": "Si2–Si1", "group": "SiH₃", "length_ang": 2.346, "bond_order": 1.0, "charge": 0.41, "angle_from_the_leaving_atom": 109}, {"atoms": "Si2–Si3", "group": "SiH₃", "length_ang": 2.346, "bond_order": 1.0, "charge": 0.41, "angle_from_the_leaving_atom": 109}, {"atoms": "Si2–H13", "group": "H", "length_ang": 1.485, "bond_order": 0.96, "charge": -0.09, "angle_from_the_leaving_atom": 110}]}, {"point": "saddle 1", "what": "Between the two ends of its descents, Si2–F5 forms, H20 moves from F5 to O9 and H27 moves from O9 to O8.", "unstable_mode_per_cm": "39i", "that_mode_mostly_changes": ["Si2–F5"], "free_energy_at_25_C_kJ_per_mol": {"ωB97M-V": 84.2, "PBE0-D3(BJ)": 87.9, "r²SCAN-D4": 84.7, "LC-ωPBE-D3(BJ)": 89.7, "CCSD(T)": 101.8, "ωB97M-V in C-PCM": 99.5}, "energy_without_thermal_terms_by_ωB97M-V_kJ_per_mol": 29.4, "centre": "Si2", "centre's_charge": 0.29, "centre's_neighbours": [{"atoms": "Si2–Si4", "group": "SiH₃, which leaves", "length_ang": 2.442, "bond_order": 0.85, "charge": 0.21}, {"atoms": "Si2–Si1", "group": "SiH₃", "length_ang": 2.34, "bond_order": 0.98, "charge": 0.36, "angle_from_the_leaving_atom": 93}, {"atoms": "Si2–Si3", "group": "SiH₃", "length_ang": 2.347, "bond_order": 0.97, "charge": 0.36, "angle_from_the_leaving_atom": 94}, {"atoms": "Si2–F5", "group": "F", "length_ang": 2.004, "bond_order": 0.21, "charge": -0.69, "hydrogen_bonds_accepted": 1, "angle_from_the_leaving_atom": 176}, {"atoms": "Si2–H13", "group": "H", "length_ang": 1.49, "bond_order": 0.92, "charge": -0.14, "angle_from_the_leaving_atom": 93}], "other_changing_bonds": [{"atoms": "F5–H20", "length_ang": 1.553, "bond_order": 0.14}, {"atoms": "O8–H27", "length_ang": 1.047, "bond_order": 0.61}, {"atoms": "O9–H27", "length_ang": 1.473, "bond_order": 0.22}]}, {"point": "intermediate 1", "what": "an adduct", "molecules": "Si₄H₁₀F⁻ + H₃O⁺ + 3 H₂O", "free_energy_at_25_C_kJ_per_mol": {"ωB97M-V": 80.9, "PBE0-D3(BJ)": 82.9, "r²SCAN-D4": 81.5, "LC-ωPBE-D3(BJ)": 87.6, "CCSD(T)": 98.3, "ωB97M-V in C-PCM": 98.3}, "energy_without_thermal_terms_by_ωB97M-V_kJ_per_mol": 24.1, "centre": "Si2", "centre's_charge": 0.34, "centre's_neighbours": [{"atoms": "Si2–Si4", "group": "SiH₃, which leaves", "length_ang": 2.47, "bond_order": 0.81, "charge": 0.19}, {"atoms": "Si2–Si1", "group": "SiH₃", "length_ang": 2.344, "bond_order": 0.97, "charge": 0.35, "angle_from_the_leaving_atom": 91}, {"atoms": "Si2–Si3", "group": "SiH₃", "length_ang": 2.344, "bond_order": 0.97, "charge": 0.36, "angle_from_the_leaving_atom": 91}, {"atoms": "Si2–F5", "group": "F", "length_ang": 1.924, "bond_order": 0.25, "charge": -0.68, "hydrogen_bonds_accepted": 1, "angle_from_the_leaving_atom": 177}, {"atoms": "Si2–H13", "group": "H", "length_ang": 1.492, "bond_order": 0.91, "charge": -0.14, "angle_from_the_leaving_atom": 91}]}, {"point": "saddle 2", "what": "Between the two ends of its descents, Si2–Si4 breaks and H22 moves from O6 to Si4.", "unstable_mode_per_cm": "627i", "that_mode_mostly_changes": ["Si4–H22", "O6–H22"], "free_energy_at_25_C_kJ_per_mol": {"ωB97M-V": 119.4, "PBE0-D3(BJ)": 127.6, "r²SCAN-D4": 120.1, "LC-ωPBE-D3(BJ)": 134.5, "CCSD(T)": 135.9, "ωB97M-V in C-PCM": 128.5}, "energy_without_thermal_terms_by_ωB97M-V_kJ_per_mol": 72.6, "centre": "Si2", "centre's_charge": 0.69, "centre's_neighbours": [{"atoms": "Si2–Si4", "group": "SiH₃, which leaves", "length_ang": 3.535, "bond_order": 0.08, "charge": -0.1}, {"atoms": "Si2–Si1", "group": "SiH₃", "length_ang": 2.358, "bond_order": 0.97, "charge": 0.37, "angle_from_the_leaving_atom": 77}, {"atoms": "Si2–Si3", "group": "SiH₃", "length_ang": 2.354, "bond_order": 0.97, "charge": 0.36, "angle_from_the_leaving_atom": 71}, {"atoms": "Si2–F5", "group": "F", "length_ang": 1.665, "bond_order": 0.56, "charge": -0.61, "hydrogen_bonds_accepted": 0, "angle_from_the_leaving_atom": 176}, {"atoms": "Si2–H13", "group": "H", "length_ang": 1.476, "bond_order": 0.92, "charge": -0.14, "angle_from_the_leaving_atom": 79}], "other_changing_bonds": [{"atoms": "Si4–H22", "length_ang": 1.977, "bond_order": 0.4}, {"atoms": "O6–H22", "length_ang": 1.139, "bond_order": 0.5}]}, {"point": "the products' complex", "molecules": "Si₃H₇F + SiH₄ + 4 H₂O", "free_energy_at_25_C_kJ_per_mol": {"ωB97M-V": -40.3, "PBE0-D3(BJ)": -8.0, "r²SCAN-D4": -21.3, "LC-ωPBE-D3(BJ)": -22.4, "CCSD(T)": -29.1, "ωB97M-V in C-PCM": -35.1}, "energy_without_thermal_terms_by_ωB97M-V_kJ_per_mol": -89.5, "centre": "Si2", "centre's_charge": 0.71, "centre's_neighbours": [{"atoms": "Si2–Si4", "group": "SiH₄, which leaves", "length_ang": 4.041, "bond_order": 0, "charge": 0.57}, {"atoms": "Si2–Si1", "group": "SiH₃", "length_ang": 2.351, "bond_order": 0.97, "charge": 0.38}, {"atoms": "Si2–Si3", "group": "SiH₃", "length_ang": 2.349, "bond_order": 0.97, "charge": 0.36}, {"atoms": "Si2–F5", "group": "F", "length_ang": 1.667, "bond_order": 0.55, "charge": -0.62, "hydrogen_bonds_accepted": 0}, {"atoms": "Si2–H13", "group": "H", "length_ang": 1.481, "bond_order": 0.92, "charge": -0.15}]}], "barrier": {"at_25_C_kJ_per_mol": {"ωB97M-V": 119.4, "PBE0-D3(BJ)": 127.6, "r²SCAN-D4": 120.1, "LC-ωPBE-D3(BJ)": 134.5, "CCSD(T)": 135.9, "ωB97M-V in C-PCM": 128.5}, "range_over_the_methods_kJ_per_mol": 16.5, "that_range_as_percent_of_ωB97M-V's_barrier": 14, "by_ωB97M-V_it_runs": "from the separate reactants to saddle 2", "its_parts_by_ωB97M-V_kJ_per_mol": {"energy_in_a_vacuum": 118.2, "the_continuum": -45.6, "zero_point_energy": -4.7, "thermal_enthalpy": 2.4, "minus_T_times_entropy": 49.1}, "the_same_rise_by_the_structures'_B3LYP-D4_kJ_per_mol": 139.4}, "rates": [{"celsius": 25, "barrier_by_ωB97M-V_kJ_per_mol": 119.4, "log10_of_the_rate_per_second_with_1_mol_per_L_of_etchant": {"ωB97M-V": -8.1, "PBE0-D3(BJ)": -9.6, "r²SCAN-D4": -8.3, "LC-ωPBE-D3(BJ)": -10.8, "CCSD(T)": -11.0, "ωB97M-V in C-PCM": -9.7}, "log10_of_the_dilute_rate_constant_from_the_separate_reactants_by_ωB97M-V_L_per_mol_s": -8.1}, {"celsius": 80, "barrier_by_ωB97M-V_kJ_per_mol": 128.8, "log10_of_the_rate_per_second_with_1_mol_per_L_of_etchant": {"ωB97M-V": -6.2, "PBE0-D3(BJ)": -7.4, "r²SCAN-D4": -6.3, "LC-ωPBE-D3(BJ)": -8.4, "CCSD(T)": -8.6, "ωB97M-V in C-PCM": -7.5}}], "another_path": {"mechanism": "direct: no adduct of the new group was found to lie on the path", "points": ["the reactants' complex", {"point": "saddle 3", "what": "Between the two ends of its descents, Si2–F5 forms, Si2–Si4 breaks, H22 moves from O8 to O6, H23 moves from O6 to O7, H24 moves from O7 to Si4 and H26 moves from F5 to O8.", "unstable_mode_per_cm": "502i", "that_mode_mostly_changes": ["Si4–H24", "O7–H24"], "free_energy_at_25_C_kJ_per_mol": {"ωB97M-V": 123.1, "PBE0-D3(BJ)": 131.0, "r²SCAN-D4": 124.2, "LC-ωPBE-D3(BJ)": 138.2, "CCSD(T)": 140.2, "ωB97M-V in C-PCM": 133.7}, "energy_without_thermal_terms_by_ωB97M-V_kJ_per_mol": 73.7, "centre": "Si2", "centre's_charge": 0.69, "centre's_neighbours": [{"atoms": "Si2–Si4", "group": "SiH₃, which leaves", "length_ang": 3.524, "bond_order": 0.09, "charge": -0.1}, {"atoms": "Si2–Si1", "group": "SiH₃", "length_ang": 2.357, "bond_order": 0.97, "charge": 0.37, "angle_from_the_leaving_atom": 76}, {"atoms": "Si2–Si3", "group": "SiH₃", "length_ang": 2.354, "bond_order": 0.97, "charge": 0.36, "angle_from_the_leaving_atom": 71}, {"atoms": "Si2–F5", "group": "F", "length_ang": 1.666, "bond_order": 0.56, "charge": -0.61, "hydrogen_bonds_accepted": 0, "angle_from_the_leaving_atom": 175}, {"atoms": "Si2–H13", "group": "H", "length_ang": 1.477, "bond_order": 0.92, "charge": -0.15, "angle_from_the_leaving_atom": 82}], "other_changing_bonds": [{"atoms": "Si4–H24", "length_ang": 1.987, "bond_order": 0.38}, {"atoms": "O6–H23", "length_ang": 1.581, "bond_order": 0.17}, {"atoms": "O7–H23", "length_ang": 1.022, "bond_order": 0.66}, {"atoms": "O7–H24", "length_ang": 1.13, "bond_order": 0.51}]}, "the products' complex"], "barrier_at_25_C_kJ_per_mol": {"ωB97M-V": 123.1, "PBE0-D3(BJ)": 131.0, "r²SCAN-D4": 124.2, "LC-ωPBE-D3(BJ)": 138.2, "CCSD(T)": 140.2, "ωB97M-V in C-PCM": 133.7}}, "net_reaction": {"about": "That bond's reaction with the neutral reagent, between separate molecules in the continuum with no explicit water, each at 1 mol/L but for water, which is pure. Against eight measured equilibria, ωB97M-V's net reactions are 28 kJ/mol (109%) too favourable for the four in which HF replaces a borate's OH, and 6 (47%) off on average for the rest. Against the NBS tables (Wagman et al., J. Phys. Chem. Ref. Data 11, Suppl. 2, 1982), ωB97M-V in SMD hydrates a lone HF 14 kJ/mol (43%) too weakly, and a water 4 kJ/mol (16%) too strongly, which by itself makes the side with HF too high.", "smiles": "F + [SiH3][SiH]([SiH3])[SiH3] >> F[SiH]([SiH3])[SiH3] + [SiH4]", "free_energy_at_25_C_kJ_per_mol": {"ωB97M-V": -92.4, "PBE0-D3(BJ)": -68.5, "r²SCAN-D4": -85.0, "LC-ωPBE-D3(BJ)": -76.4, "CCSD(T)": -84.6, "ωB97M-V in C-PCM": -93.7}, "energy_without_thermal_terms_by_ωB97M-V_kJ_per_mol": -83.6}, "starts_in_the_search": 8573, "series": ["Si–SiH₃, with H or SiH₃ on the centre, in which what changes is the number of SiH₃ groups on the centre", "SiH–SiH₃, with SiH₃ or GeH₃ on the centre, in which what changes is the number of GeH₃ groups on the centre", "MH with three M′H₃ groups, one of which leaves, in which what changes is the elements M and M′", "SiH–SiH₃, with SiH₃ or OSiH₃ on the centre, in which what changes is the number of OSiH₃ groups on the centre", "SiH(SiH₃)₂–SiH₃ with each etchant"], "structures_ang": {"the separate cluster": ["Si -0.854 -2.035 -0.219", "Si -0.554 0.232 0.304", "Si -0.176 1.452 -1.663", "Si 1.281 0.477 1.745", "H 0.366 -2.557 -0.890", "H -1.093 -2.835 1.012", "H -2.010 -2.222 -1.136", "H -1.780 0.748 0.977", "H 1.048 0.942 -2.337", "H 0.017 2.896 -1.365", "H -1.322 1.314 -2.602", "H 1.491 1.907 2.096", "H 1.077 -0.292 3.001", "H 2.510 -0.028 1.078"], "the reactants' complex": ["Si -0.372 -2.417 -1.601", "Si 0.432 -0.231 -1.318", "Si 0.384 0.908 -3.368", "Si 2.636 -0.308 -0.519", "F -2.735 1.788 1.092", "O -2.545 -0.950 1.258", "O -0.574 2.815 1.314", "O 1.048 1.097 2.503", "O -0.094 -1.364 2.409", "H -0.288 -3.178 -0.326", "H -1.786 -2.415 -2.059", "H 0.449 -3.123 -2.620", "H -0.433 0.487 -0.348", "H 0.883 2.301 -3.212", "H -0.999 0.965 -3.913", "H 1.248 0.210 -4.356", "H 3.146 1.054 -0.214", "H 2.739 -1.143 0.706", "H 3.509 -0.909 -1.563", "H -1.803 2.226 1.172", "H -2.653 0.024 1.196", "H -3.271 -1.246 1.828", "H -0.196 2.990 0.437", "H 0.054 2.169 1.758", "H 0.652 0.186 2.479", "H 1.159 1.304 3.443", "H 0.392 -1.983 1.844", "H -0.979 -1.258 1.977"], "saddle 1": ["Si -0.779 -1.471 -0.846", "Si -0.617 -1.370 1.486", "Si 0.675 0.252 2.587", "Si 1.136 -3.069 1.558", "F -2.081 -0.003 1.543", "O 2.155 1.179 -0.595", "O -0.877 1.521 -3.581", "O -0.007 2.420 -1.309", "O -1.897 2.250 0.347", "H -1.749 -0.543 -1.493", "H -1.156 -2.853 -1.263", "H 0.554 -1.200 -1.459", "H -1.570 -2.194 2.281", "H 2.137 -0.021 2.491", "H 0.336 0.224 4.041", "H 0.451 1.646 2.121", "H 0.737 -4.433 1.072", "H 1.653 -3.316 2.946", "H 2.367 -2.738 0.767", "H -1.980 1.359 0.805", "H 2.907 1.480 -1.130", "H 2.102 0.222 -0.755", "H -1.309 0.661 -3.446", "H -0.169 1.346 -4.223", "H -0.324 2.046 -2.200", "H 0.820 1.905 -1.017", "H -0.779 2.310 -0.610", "H -2.737 2.389 -0.117"], "intermediate 1": ["Si 0.730 0.213 -1.757", "Si -1.322 1.151 -1.120", "Si -1.932 1.404 1.129", "Si -0.338 3.417 -1.148", "F -2.146 -0.586 -1.185", "O 2.514 -3.245 -0.197", "O 0.843 -2.224 1.495", "O 1.686 0.177 1.993", "O -1.482 -2.412 0.528", "H 1.020 0.583 -3.173", "H 1.846 0.779 -0.945", "H 0.835 -1.271 -1.673", "H -2.299 1.539 -2.179", "H -2.860 2.562 1.280", "H -0.731 1.740 1.951", "H -2.584 0.236 1.785", "H 0.705 3.708 -0.108", "H 0.344 3.766 -2.441", "H -1.342 4.522 -0.970", "H 2.491 -4.216 -0.218", "H 2.266 -2.968 -1.095", "H 1.489 -2.637 0.824", "H -0.117 -2.248 1.090", "H 1.135 -1.263 1.665", "H 0.962 0.810 2.138", "H 2.167 0.530 1.226", "H -2.141 -2.356 1.238", "H -1.740 -1.708 -0.131"], "saddle 2": ["Si 2.877 0.756 1.465", "Si 0.713 1.239 0.661", "Si 0.575 2.276 -1.447", "Si 1.972 -0.991 -1.775", "F 0.120 2.367 1.733", "O -1.039 -1.456 -1.277", "O -2.793 -0.369 1.964", "O -2.754 0.443 -0.695", "O -1.384 -2.589 1.059", "H 2.935 1.194 2.889", "H 3.921 1.499 0.716", "H 3.179 -0.696 1.419", "H -0.200 0.094 0.846", "H -0.480 1.689 -2.309", "H 0.243 3.715 -1.233", "H 1.875 2.220 -2.161", "H 3.115 -0.133 -1.295", "H 2.556 -2.367 -1.539", "H 2.151 -0.854 -3.271", "H -1.858 -1.844 1.499", "H -1.112 -1.962 -0.399", "H 0.042 -1.108 -1.359", "H -3.636 -0.525 2.418", "H -2.301 0.235 2.544", "H -1.666 -0.668 -1.157", "H -3.622 0.302 -1.103", "H -0.554 -2.689 1.551", "H -2.873 0.222 0.258"], "the products' complex": ["Si 0.441 -3.131 -1.159", "Si -0.896 -1.220 -0.861", "Si -2.229 -1.197 1.073", "Si -2.182 2.609 -0.984", "F -1.974 -1.265 -2.132", "O 0.918 -1.006 1.065", "O 3.116 -0.187 -0.407", "O 2.316 2.405 0.040", "O 0.731 1.481 2.073", "H 1.799 -2.763 -1.641", "H 0.579 -3.878 0.117", "H -0.178 -4.036 -2.166", "H -0.179 0.054 -1.099", "H -1.878 -2.340 1.956", "H -3.668 -1.316 0.713", "H -2.044 0.064 1.836", "H -1.357 2.510 -2.211", "H -2.987 1.373 -0.827", "H -3.092 3.776 -1.090", "H 0.817 -0.125 1.519", "H 2.376 -0.598 0.100", "H 1.010 -1.663 1.772", "H 2.999 -0.503 -1.316", "H 2.683 1.516 -0.192", "H 3.080 2.934 0.315", "H -1.302 2.775 0.198", "H 1.273 1.925 1.373", "H -0.173 1.805 1.935"], "saddle 3": ["Si -1.701 -0.159 2.798", "Si 0.321 -0.282 1.593", "Si 1.686 1.636 1.552", "Si -1.454 2.329 0.030", "F 1.207 -1.417 2.431", "O 2.362 -0.358 -1.768", "O -0.067 0.513 -2.044", "O 1.401 -2.901 -1.626", "O -1.210 -1.896 -2.005", "H -2.883 -0.034 1.909", "H -1.836 -1.429 3.567", "H -1.694 0.964 3.770", "H 0.134 -0.918 0.274", "H 0.980 2.814 2.114", "H 2.879 1.376 2.410", "H 2.169 1.961 0.189", "H -2.878 2.317 -0.485", "H -1.040 3.746 -0.303", "H -1.709 2.469 1.509", "H -1.822 -2.002 -1.258", "H 0.453 -2.661 -1.716", "H 2.134 -1.322 -1.714", "H 0.916 0.263 -1.922", "H -0.452 1.077 -1.144", "H -0.560 -0.361 -2.061", "H 1.480 -3.286 -0.740", "H 2.893 -0.260 -2.574", "H -1.708 -2.180 -2.788"]}, "run_times": ["search by a learned potential (OrbMol-v2) plus a model of solvation (28 atoms): 787 s on 32 vCPUs (AMD EPYC).", "convergence of saddles, with the descents to their ends, by B3LYP-D4 in C-PCM water, in PySCF, 5 runs (28 atoms): 583 to 1,500 s each on 8 vCPUs (AMD EPYC).", "relaxation of the lowest candidates by B3LYP-D4 in C-PCM water, in PySCF, 3 runs (28 atoms): 405 to 549 s each on 8 vCPUs (AMD EPYC, Intel Xeon).", "vibrations by B3LYP-D4 in C-PCM water, in PySCF, 7 runs (14 to 28 atoms): 98 to 1,572 s each on 16 vCPUs (AMD EPYC, Intel Xeon).", "def2-TZVPD single points in PySCF, in four functionals in SMD water, and in ωB97M-V also in C-PCM and a vacuum, 13 runs (2 to 28 atoms): 11 to 963 s each on 4 vCPUs (AMD EPYC, Intel Xeon).", "search by a learned potential (OrbMol-v2) plus a model of solvation, 3 runs (11 to 14 atoms): 21 to 386 s each on 16 vCPUs (AMD EPYC).", "relaxation of the lowest candidates by B3LYP-D4 in C-PCM water, in PySCF, 5 runs (2 to 14 atoms): 12 to 144 s each on 4 vCPUs (AMD EPYC).", "vibrations by B3LYP-D4 in C-PCM water, in PySCF, 4 runs (2 to 14 atoms): 7 to 233 s each on 4 vCPUs (AMD EPYC).", "search by a learned potential (OrbMol-v2) plus a model of solvation, 2 runs (2 to 5 atoms): 11 to 16 s each on 4 vCPUs (AMD EPYC)."]}